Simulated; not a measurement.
{"formula": "TmAu3Al7", "space_group": "R-3c", "property": "plasma frequency and Fermi velocity", "method": {"name": "r²SCAN", "program": "Our DFT code and BoltzTraP2 26.3.1", "known_error": "In our tests on 28 metals, its plasma frequencies missed the measured ones by 13% in the median and were mostly too high, most of all in the magnets Fe and FeSn, at 1.7 and 2.6 times the measured."}, "notes": ["BoltzTraP2 interpolated the bands from 65 irreducible k-points. The sums over the Fermi surface are at 300 K, without spin–orbit coupling. The plasma frequency is Drude's, unscreened. All electrons are taken to have one mean free path λ, which isn't calculated. Correlations that make electrons heavier are left out.", "The remaining notes are on the crystal's structure and ground state.", "Tm is calculated as trivalent, with its 4f electrons held in the core, so their moment and levels are left out. Its PAW file is pslibrary's, regenerated with an added f projector that was set by agreement with VASP.", "The ground state's values with spin–orbit coupling are our DFT code's without it, plus the changes that VASP finds in r²SCAN, since our DFT code can't add it with our PAW files that hold 4f electrons in the core."], "structure": {"cell": {"a": 8.026, "c": 20.908}, "sites": [["Tm", "6b", 0, 0, 0], ["Au", "18e", 0.3261, 0, 0.25], ["Al", "6a", 0, 0, 0.25], ["Al", "36f", 0.0099, 0.2052, 0.1372]], "relaxed_in": "r²SCAN", "starting_structure": "a measured one from the Crystallography Open Database"}, "values": {"plasma_frequency_eV": 3.53, "rms_fermi_velocity_1e5_m_per_s": 6.88, "resistivity_times_mean_free_path_1e-16_ohm_m2": 28.7, "lowest_plasma_frequency_eV": 2.14, "highest_plasma_frequency_eV": 4.05, "resistivity_times_mean_free_path_along_best_axis_1e-16_ohm_m2": 22.5, "resistivity_times_mean_free_path_along_worst_axis_1e-16_ohm_m2": 64.2}, "ground_state": {"method": "r²SCAN", "program": "our DFT code", "energy_above_hull_meV_per_atom": 0, "magnetic_order_without_4f_moments": "none"}, "notes_on_the_results": {"notes": ["The plasma frequency is 4.05 eV in the ab plane and 2.14 along c, with a root mean square of 3.53. On their own k-mesh, these sums have 0.18 states per eV and atom at the Fermi level.", "The resistivity times λ is 22.5 × 10⁻¹⁶ Ω m² in the ab plane and 64.2 along c, with a harmonic mean of 28.7."]}, "run_times": {"this_property": ["Our DFT code, r²SCAN single point with band energies, 3 runs (22 atoms, 5×5×5 k-mesh): from 14 s (bands at 65 k-points) to 31 s (bands at 320 k-points) on 16 vCPUs (AMD EPYC), summing to 60 s.", "BoltzTraP2, band interpolation and Boltzmann transport, 2 runs (22 atoms, 5 bands): 5 s (32 irreducible k-points) and 5 s (65 irreducible k-points) on 4 vCPUs (AMD EPYC).", "Together these used 17 vCPU-minutes."]}}